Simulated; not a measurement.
{"formula": "K2As2P", "space_group": "Fmmm", "property": "effective masses", "method": {"name": "r²SCAN+rVV10 without spin–orbit coupling or phonons, as the bare bands' conductivity masses, averaged over each edge's carriers at 300 K", "program": "The DFT code and BoltzTraP2 26.3.1", "known_error": "In our tests against HSE06 with spin–orbit coupling, r²SCAN's mean masses were 8% off for the electrons of 12 semiconductors and 13% off for the holes of nine, which were mostly too light."}, "notes": ["A carrier's mass is the harmonic mean over directions.", "The distance to the next band is the least at one k-point, among the states within 0.1 eV of the edge.", "Coordinates of k are in the reciprocal axes of the conventional cell."], "caution": "The crystal's structure or ground state is in some doubt; see the notes after the results.", "values": {"electron_mass_mₑ": 0.72, "electron_masses_by_direction_mₑ": {"along c": 0.36, "along a": 1.2, "along b": 1.8}, "electron_density_of_states_mass_mₑ": 1.3, "effective_density_of_conduction_states_at_300_K_per_cm3": 3.7e+19, "conduction_bottom_at": "near k = (0.17, 1, 0)", "distance_to_the_next_conduction_band_eV": 0.11, "hole_mass_mₑ": 0.59, "hole_masses_by_direction_mₑ": {"along b": 0.4, "along a": 0.47, "along c": 2.2}, "hole_density_of_states_mass_mₑ": 0.68, "effective_density_of_valence_states_at_300_K_per_cm3": 1.4e+19, "valence_top_at": "zone-boundary point k = (0, 1, 0)", "distance_to_the_next_valence_band_eV": 0.64}, "structure": {"cell": {"a": 8.456, "b": 9.652, "c": 14.655}, "sites": [["K", "8f", 0.25, 0.25, 0.25], ["K", "8h", 0, 0.2433, 0], ["As", "16n", 0.235, 0, 0.4182], ["P", "8i", 0, 0, 0.3419]], "relaxed_in": "r²SCAN+rVV10", "starting_structure": "a calculated one from the Open Quantum Materials Database"}, "ground_state": {"method": "r²SCAN+rVV10", "program": "dft", "energy_above_hull_meV_per_atom": 19, "magnetic_order": "none"}, "notes_on_the_results": {"notes": ["The remaining notes are on the crystal's structure and ground state.", "At its size, the gap in r²SCAN+rVV10 is typically 20 to 40% too narrow, by our tests, and can be under half the real one."]}, "run_times": {"this_property": ["r²SCAN+rVV10 single point with band energies, 6 runs (10 atoms, 75 k-points): from 4 s (bands at 43 k-points) to 13 s (bands at 320 k-points) on 16 vCPUs, summing to 55 s.", "r²SCAN+rVV10 single point with band energies (10 atoms, 75 k-points, bands at 1 k-point): 8 s on 4 vCPUs (Intel Xeon).", "BoltzTraP2, band interpolation and Boltzmann transport (10 atoms, 4 bands, 545 irreducible k-points): 16 s on 4 vCPUs (Intel Xeon).", "Together these used 16 vCPU-minutes."]}}